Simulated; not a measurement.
{"material": "amorphous SiO₂/largely crystalline HfO₂ with an oxide layer of 75% Ba and 25% B", "family": "dipole layers between amorphous silica and largely crystalline hafnia", "design": {"dopant": "B", "codopant": "Ba", "share": 75}, "added_cations_1e14_per_cm2": {"B": 1.81, "Ba": 5.44}, "method": "Learned potentials made this structure. NEP89 quenched the two films, and PET-MAD relaxed them, and then, with every mass set to 25 u, melted the middle of the stack at 5000 K, held it at 3200 K for 4.5 ps, cooled it to 1400 K in 9 ps and then to 100 K, and relaxed it. r²SCAN at 500 eV (PAW, Γ point, dipole correction) then relaxed it for up to 12 steps, towards 0.12 eV/Å. Atoms tagged 0 stayed where the potentials put them, and those tagged 2 moved as one body. The undoped stacks' and crystalline oxides' values were calculated beforehand in the DFT code, with the same PAW files. A threshold shift is the vacuum step of a blank, which is the same stack with a layer of HfO₂, less this stack's.", "check_against_measurements": "This method missed its check: for six elements, differences between mean shifts were 0.32 V off, where 0.25 was allowed and predicting no change gives 0.44. That supports a large change's direction, and not its size. The other quantities are unchecked. No measured shift was compared for B. No measured shift was compared for Ba.", "limits": "There is no silicon channel, gate metal or fixed charge, and the layer was put at the interface by hand. The potentials have no explicit long-range electrostatics. PET-MAD's energies favour large dipoles more than r²SCAN's do, so it probably exaggerates differences between layers. The slab's free faces can set its gap. The melt's height is fixed by an assumed volume for each oxide, which the added thickness mostly repeats.", "note": "This is one small glass. Its step scatters from glass to glass by 0.6 to 1.2 V, depending on the layer, so only the mean of many is a prediction. A state's shares are as the DFT code divides it among the atoms, and another division would give other shares.", "zero_of_the_shifts": "The blank only adds HfO₂ to HfO₂, which should shift nothing, yet its vacuum step lies 0.26 ± 0.05 V from that of the stack with no layer, for an unknown cause. So the zero of these shifts is unsure by about that much, and those from the blank were mostly more negative than the measured ones.", "threshold_shift_of_all_cells_V": {"mean": -1.201, "standard_error": 0.093, "cells": 127, "mean_from_the_stack_with_no_layer": -0.94}, "r2SCAN": {"vacuum_step_hafnia_less_silica_eV": 0.714, "slab_gap_eV": 3.661, "highest_filled_state_shares": {"Si": 0.0, "O": 0.95, "Hf": 0.05, "B": 0.0, "Ba": 0.0}, "lowest_empty_state_shares": {"Si": 0.24, "O": 0.71, "Hf": 0.01, "B": 0.0, "Ba": 0.04}, "threshold_shift_V": -2.132, "largest_force_left_eV_per_angstrom": 0.093, "dopants": {"B": {"effective_coordination_number": 2.9, "oxygen_bond_angstrom": 1.367, "share_of_its_oxygens_on_Si": 0.17, "share_of_its_oxygens_on_Hf": 0.83}, "Ba": {"effective_coordination_number": 5.2, "oxygen_bond_angstrom": 2.675, "share_of_its_oxygens_on_Si": 0.38, "share_of_its_oxygens_on_Hf": 0.66}}, "Si_O_Si_bridges": 42, "oxygens_on_one_Si": 12, "O_O_bonds": 0}, "structure_from_the_learned_potentials": {"cell_angstrom": [10.5, 10.5, 29.0], "elements": "Si O O Si Si Si Si O O Si Si O Si O O O O O O Si O O Si O O O O Si O Si O Si O O O O O O Si O O O Si O Si O Si Si O Si O Si Si O O Si O O O O O O O Si O Si O O O O O O O O O Hf Hf Hf O O O Hf O Hf O Hf O Hf Hf Hf O O O Hf O O Hf Hf O O Hf Hf O O O Hf O O Hf O O Hf O O O O O Hf Hf O O Hf O O Hf O O Hf Hf O O O O O O O O O O O Hf O O O B Ba Ba Ba O O Ba O Ba O O O O B Ba O O", "tags": "00011000001101010111011001100101111101110100111110001101111001001010101012121222221222212211211211212121112211121121212211221222211121121121112211111111111111111", "positions_angstrom": [[0.76, 0.581, 5.714], [4.452, 4.374, 7.88], [8.65, 3.185, 6.603], [1.64, 5.535, 12.174], [9.867, 5.258, 10.153], [4.683, 7.5, 6.414], [5.706, 1.906, 5.807], [0.191, 9.733, 6.421], [2.17, 0.05, 5.062], [8.631, 1.666, 6.014], [7.002, 5.387, 10.084], [4.467, 7.739, 10.206], [9.533, 9.768, 7.564], [6.678, 3.248, 15.143], [4.379, 6.017, 5.801], [0.605, 4.699, 11.161], [1.183, 1.844, 6.64], [1.506, 0.79, 10.543], [8.457, 5.327, 10.951], [3.244, 1.437, 13.915], [5.341, 3.475, 5.542], [5.594, 10.073, 9.225], [4.606, 4.607, 11.658], [3.704, 10.429, 7.317], [3.813, 7.754, 7.77], [3.294, 1.732, 12.239], [10.322, 6.786, 9.823], [9.352, 4.511, 7.207], [2.787, 3.875, 5.904], [6.186, 6.628, 16.172], [4.206, 8.718, 5.423], [6.044, 2.638, 13.769], [10.153, 10.113, 9.005], [5.285, 3.726, 12.808], [4.766, 1.857, 14.552], [5.758, 5.638, 11.156], [7.197, 1.58, 5.264], [3.719, 9.917, 11.148], [3.297, 4.286, 9.007], [6.829, 3.986, 9.403], [8.646, 0.603, 7.257], [3.949, 3.8, 10.402], [1.56, 3.396, 6.851], [2.054, 3.38, 8.396], [3.266, 7.367, 9.202], [1.542, 7.107, 11.827], [0.809, 7.837, 10.57], [3.086, 0.879, 10.882], [1.944, 8.26, 9.504], [7.62, 7.162, 7.562], [9.89, 1.242, 5.021], [4.726, 0.668, 8.347], [5.093, 9.195, 10.595], [10.092, 7.011, 14.495], [8.622, 8.436, 7.559], [0.042, 0.072, 10.518], [7.155, 6.702, 9.067], [3.887, 1.418, 9.531], [3.246, 5.292, 12.307], [9.582, 4.357, 8.803], [0.354, 4.46, 6.572], [0.109, 9.106, 11.262], [4.675, 0.869, 5.087], [4.265, 4.461, 6.256], [9.489, 0.968, 11.286], [3.661, 10.243, 5.692], [2.784, 5.816, 9.31], [8.454, 5.859, 6.978], [4.788, 6.147, 15.538], [5.608, 1.663, 7.424], [2.998, 10.401, 14.203], [6.298, 7.531, 6.675], [5.261, 8.658, 20.246], [6.546, 1.569, 23.977], [0.755, 9.264, 17.705], [5.108, 1.568, 22.451], [5.859, 2.062, 16.711], [10.364, 5.063, 22.447], [6.221, 10.317, 22.164], [8.991, 5.062, 23.915], [3.695, 6.823, 21.971], [10.358, 1.567, 22.448], [7.592, 2.512, 17.551], [5.106, 8.569, 22.456], [3.693, 10.321, 21.968], [7.694, 10.316, 23.549], [8.953, 3.308, 21.963], [2.496, 8.216, 17.941], [7.696, 6.816, 23.549], [7.697, 3.313, 23.547], [6.83, 0.358, 15.893], [10.158, 3.937, 17.594], [3.735, 8.573, 23.929], [8.599, 3.935, 16.286], [1.347, 6.837, 19.113], [8.946, 6.818, 21.964], [4.272, 10.292, 19.634], [8.921, 0.653, 16.716], [1.294, 8.568, 23.976], [5.081, 4.911, 20.278], [2.444, 6.818, 23.553], [3.874, 3.272, 19.672], [6.23, 3.316, 22.156], [4.923, 1.617, 20.352], [7.624, 6.464, 19.672], [0.501, 3.248, 19.254], [0.98, 3.315, 22.156], [6.552, 5.064, 23.976], [0.515, 10.338, 19.464], [3.591, 6.564, 18.751], [6.513, 8.129, 15.482], [2.446, 3.316, 23.55], [1.084, 5.306, 13.675], [9.53, 7.029, 17.642], [0.973, 6.818, 22.163], [7.963, 9.868, 18.11], [0.971, 10.319, 22.162], [5.725, 6.715, 19.649], [2.442, 10.319, 23.553], [8.987, 8.568, 23.919], [6.004, 7.272, 17.717], [6.294, 9.368, 17.206], [3.737, 1.568, 23.925], [3.702, 3.314, 21.967], [10.403, 8.023, 16.244], [6.222, 6.819, 22.165], [1.3, 5.065, 23.976], [10.358, 8.568, 22.449], [5.113, 5.065, 22.452], [1.911, 7.472, 16.17], [5.556, 0.622, 18.167], [10.153, 8.678, 20.246], [8.943, 10.318, 21.962], [4.548, 3.219, 17.746], [2.274, 4.621, 19.265], [6.547, 8.567, 23.979], [2.253, 2.132, 19.301], [2.404, 9.668, 19.576], [1.294, 1.571, 23.977], [10.26, 1.176, 18.073], [9.58, 6.764, 19.615], [10.242, 4.922, 20.25], [3.74, 5.067, 23.921], [8.987, 1.562, 23.922], [10.333, 5.716, 14.278], [7.661, 1.461, 20.013], [3.734, 8.127, 13.941], [7.276, 1.776, 10.257], [9.202, 2.146, 15.441], [7.366, 5.541, 16.31], [10.445, 2.521, 13.312], [9.543, 9.684, 15.534], [2.87, 4.565, 16.025], [4.197, 9.218, 17.72], [2.228, 2.528, 14.498], [7.006, 1.734, 12.89], [9.573, 4.67, 14.637], [2.395, 5.983, 19.162], [7.819, 9.727, 13.51], [10.318, 1.616, 20.389], [6.19, 9.156, 11.706]]}, "structure_after_r2SCAN": {"cell_angstrom": [10.5, 10.5, 29.0], "elements": "Si O O Si Si Si Si O O Si Si O Si O O O O O O Si O O Si O O O O Si O Si O Si O O O O O O Si O O O Si O Si O Si Si O Si O Si Si O O Si O O O O O O O Si O Si O O O O O O O O O Hf Hf Hf O O O Hf O Hf O Hf O Hf Hf Hf O O O Hf O O Hf Hf O O Hf Hf O O O Hf O O Hf O O Hf O O O O O Hf Hf O O Hf O O Hf O O Hf Hf O O O O O O O O O O O Hf O O O B Ba Ba Ba O O Ba O Ba O O O O B Ba O O", "tags": "00011000001101010111011001100101111101110100111110001101111001001010101012121222221222212211211211212121112211121121212211221222211121121121112211111111111111111", "positions_angstrom": [[0.76, 0.581, 5.714], [4.452, 4.374, 7.88], [8.65, 3.185, 6.603], [1.639, 5.53, 12.138], [9.854, 5.269, 10.143], [4.683, 7.5, 6.414], [5.706, 1.906, 5.807], [0.191, 9.733, 6.421], [2.17, 0.05, 5.062], [8.631, 1.666, 6.014], [6.994, 5.388, 10.068], [4.43, 7.737, 10.199], [9.533, 9.768, 7.564], [6.688, 3.157, 14.923], [4.379, 6.017, 5.801], [0.61, 4.711, 11.104], [1.183, 1.844, 6.64], [1.608, 0.636, 10.479], [8.444, 5.338, 10.934], [3.205, 1.4, 13.876], [5.341, 3.475, 5.542], [5.611, 10.036, 9.125], [4.596, 4.606, 11.618], [3.704, 10.429, 7.317], [3.813, 7.754, 7.77], [3.224, 1.746, 12.208], [10.289, 6.798, 9.791], [9.352, 4.511, 7.207], [2.787, 3.875, 5.904], [6.14, 6.58, 15.912], [4.206, 8.718, 5.423], [6.012, 2.534, 13.595], [10.183, 10.1, 8.977], [5.262, 3.684, 12.717], [4.761, 1.76, 14.424], [5.742, 5.643, 11.118], [7.197, 1.58, 5.264], [3.935, 9.956, 11.2], [3.284, 4.3, 8.994], [6.823, 3.994, 9.373], [8.646, 0.603, 7.257], [3.92, 3.803, 10.374], [1.56, 3.396, 6.851], [2.054, 3.38, 8.396], [3.236, 7.376, 9.193], [1.537, 7.099, 11.781], [0.781, 7.834, 10.549], [3.156, 0.837, 10.887], [1.916, 8.272, 9.481], [7.62, 7.162, 7.562], [9.89, 1.242, 5.021], [4.726, 0.668, 8.347], [5.195, 9.148, 10.508], [9.984, 6.974, 14.248], [8.622, 8.436, 7.559], [0.096, 0.055, 10.482], [7.144, 6.704, 9.053], [3.927, 1.416, 9.536], [3.241, 5.295, 12.266], [9.582, 4.357, 8.803], [0.354, 4.46, 6.572], [0.069, 9.097, 11.24], [4.675, 0.869, 5.087], [4.265, 4.461, 6.256], [9.581, 1.038, 11.18], [3.661, 10.243, 5.692], [2.756, 5.826, 9.27], [8.454, 5.859, 6.978], [4.741, 6.078, 15.301], [5.608, 1.663, 7.424], [2.89, 10.372, 14.098], [6.298, 7.531, 6.675], [5.2, 8.611, 19.939], [6.452, 1.52, 23.666], [0.696, 9.223, 17.444], [5.014, 1.519, 22.14], [5.817, 1.99, 16.494], [10.27, 5.015, 22.136], [6.126, 10.268, 21.853], [8.897, 5.013, 23.604], [3.6, 6.775, 21.66], [10.264, 1.519, 22.137], [7.575, 2.452, 17.302], [5.012, 8.52, 22.145], [3.598, 10.272, 21.657], [7.6, 10.268, 23.238], [8.859, 3.259, 21.652], [2.443, 8.176, 17.695], [7.602, 6.767, 23.238], [7.603, 3.264, 23.236], [6.804, 0.285, 15.649], [10.157, 3.91, 17.246], [3.641, 8.524, 23.618], [8.543, 3.886, 16.016], [1.29, 6.781, 18.851], [8.852, 6.769, 21.653], [4.198, 10.241, 19.358], [8.897, 0.632, 16.479], [1.2, 8.52, 23.665], [4.993, 4.859, 19.977], [2.35, 6.769, 23.242], [3.793, 3.212, 19.415], [6.135, 3.267, 21.844], [4.849, 1.569, 20.047], [7.553, 6.346, 19.35], [0.432, 3.168, 18.931], [0.886, 3.267, 21.845], [6.458, 5.015, 23.665], [0.471, 10.298, 19.194], [3.528, 6.488, 18.43], [6.451, 8.074, 15.208], [2.351, 3.267, 23.239], [1.061, 5.276, 13.614], [9.477, 6.98, 17.356], [0.879, 6.769, 21.852], [7.955, 9.831, 17.86], [0.877, 10.27, 21.851], [5.667, 6.653, 19.375], [2.347, 10.27, 23.242], [8.893, 8.519, 23.608], [5.957, 7.235, 17.446], [6.274, 9.313, 16.972], [3.642, 1.52, 23.614], [3.608, 3.266, 21.656], [10.368, 7.998, 15.995], [6.127, 6.77, 21.854], [1.206, 5.016, 23.665], [10.264, 8.52, 22.138], [5.018, 5.016, 22.141], [1.866, 7.436, 15.908], [5.541, 0.55, 17.92], [10.094, 8.627, 19.948], [8.849, 10.27, 21.651], [4.509, 3.143, 17.499], [2.204, 4.55, 18.933], [6.453, 8.518, 23.668], [2.185, 2.04, 19.056], [2.342, 9.584, 19.309], [1.2, 1.522, 23.666], [10.29, 1.177, 17.762], [9.506, 6.705, 19.334], [10.163, 4.852, 19.926], [3.646, 5.018, 23.61], [8.892, 1.514, 23.61], [10.233, 5.677, 14.075], [7.585, 1.406, 19.771], [3.703, 8.072, 13.888], [7.357, 1.744, 10.133], [9.16, 2.099, 15.168], [7.321, 5.501, 16.038], [10.556, 2.475, 13.216], [9.54, 9.671, 15.291], [2.774, 4.593, 15.949], [4.136, 9.185, 17.427], [2.249, 2.514, 14.5], [6.88, 1.609, 12.647], [9.442, 4.623, 14.312], [2.328, 5.918, 18.859], [7.829, 9.621, 13.363], [10.214, 1.566, 20.078], [6.43, 9.005, 11.433]]}, "run_times": ["melt and quench of 2 cells with the learned potential PET-MAD, 64 runs (161 atoms): 2,412 to 5,776 s each on 4 vCPUs (AMD EPYC, Intel Xeon).", "r²SCAN relaxation, 127 runs (161 atoms): 145 to 1,361 s each on 16 vCPUs (AMD EPYC, Intel Xeon).", "HSE06 single point, 4 runs (161 atoms): 415 to 1,049 s each on 16 vCPUs (AMD EPYC, Intel Xeon)."]}